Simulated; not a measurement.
{"series": "A free film of ZrO2 with faces that come from the fluorite cube's {111}, 5 layers of cations thick, at its crystal's own lattice, with 1 × (H2O taken up) on each face of the cell", "what_changes": "the phase and its face", "about": "These values are gathered from the members' own records, and the series may have further members that aren't given here. A pair of members is compared in the methods that have both. The methods disagree on it if two put it in opposite orders, each by more than any stated margin, and it's otherwise too close to tell if one is within that margin. Signs are counted likewise. A percentage is null where the mean size is within the margin. Agreement between methods doesn't show that they're right.", "quantities": [{"quantity": "the mean surface energy of its two faces, against free H2O at 0 K, in J/m²", "methods_and_checks": ["Single points, in VASP unless another code is named, on r²SCAN+rVV10 structures that the learned potential PET-MAD searched, at 0 K with static nuclei. One-shot HSE06 is HSE06's energy and levels on r²SCAN+rVV10's orbitals, without self-consistency. r²SCAN+rVV10's adsorption energies of water, with no vibrations, against 10 heats measured on oxides' powders: 39% off on average (our mark is 25%), and 10 are too large in size; the changes between them are 59% off (mark 50%), and 26 of 33 go the right way. This missed our marks. r²SCAN+rVV10's adsorption energies of water and ammonia, with no vibrations, against 6 from thermal desorption off single faces of TiO2 and MgO: 24% off on average (our mark is 25%), and 5 are too large in size; the changes between them are 40% off (mark 50%), and 6 of 6 go the right way. This met our marks. r²SCAN+rVV10's surface energies with water, against 7 measured on powders: 62% off on average (our mark is 25%), and 0 are too large in size; the changes between them are 92% off (mark 50%), and 13 of 17 go the right way. This missed our marks. A search with twice the effort, from another seed, found a lower form, by over 0.02 J/m², in 3 of 34 films with an ending or moved ions that keep their phase. The largest gain was 0.09 J/m², or 8% of their mean surface energy. The records give the forms so found, but a film with no such start may have missed as much."], "members": [{"member": "monoclinic (P2₁/c), (-111)", "r²SCAN+rVV10": 0.799, "r²SCAN": 0.639, "PBEsol": 0.608, "LDA": 0.676, "one-shot HSE06": 0.621}, {"member": "monoclinic (P2₁/c), (111)", "r²SCAN+rVV10": 1.004, "r²SCAN": 0.825, "PBEsol": 0.774, "LDA": 0.877, "one-shot HSE06": 0.779}, {"member": "polar orthorhombic (Pca2₁), (111)", "note": "A film that we count as having left this phase is 0.04 J/m² lower in r²SCAN+rVV10. Its faces have over 11 μC/cm² of uncancelled charge."}, {"member": "tetragonal (P4₂/nmc), (101)", "r²SCAN+rVV10": 0.856, "r²SCAN": 0.67, "PBEsol": 0.63, "LDA": 0.73, "one-shot HSE06": 0.618}], "agreement": {"margin": 0.02, "all methods": {"on_each_member's_sign": {"agree": 3, "disagree": 0}, "on_each_pair's_order": {"agree": 2, "disagree": 0, "too_close_to_tell": 1}}, "r²SCAN against r²SCAN+rVV10": {"on_each_member's_sign": {"agree": 3, "disagree": 0}, "on_each_pair's_order": {"agree": 3, "disagree": 0}, "mean_difference": -0.175, "mean_absolute_difference_as_percent_of_the_mean_size": 19.7, "mean_absolute_difference_in_changes_between_members_as_percent_of_their_mean_size": 12.7}, "PBEsol against r²SCAN+rVV10": {"on_each_member's_sign": {"agree": 3, "disagree": 0}, "on_each_pair's_order": {"agree": 3, "disagree": 0}, "mean_difference": -0.216, "mean_absolute_difference_as_percent_of_the_mean_size": 24.3, "mean_absolute_difference_in_changes_between_members_as_percent_of_their_mean_size": 19.0}, "LDA against r²SCAN+rVV10": {"on_each_member's_sign": {"agree": 3, "disagree": 0}, "on_each_pair's_order": {"agree": 3, "disagree": 0}, "mean_difference": -0.125, "mean_absolute_difference_as_percent_of_the_mean_size": 14.1, "mean_absolute_difference_in_changes_between_members_as_percent_of_their_mean_size": 2.0}, "one-shot HSE06 against r²SCAN+rVV10": {"on_each_member's_sign": {"agree": 3, "disagree": 0}, "on_each_pair's_order": {"agree": 2, "disagree": 0, "too_close_to_tell": 1}, "mean_difference": -0.214, "mean_absolute_difference_as_percent_of_the_mean_size": 24.1, "mean_absolute_difference_in_changes_between_members_as_percent_of_their_mean_size": 29.3}}}, {"quantity": "the film's energy over the compound's usual crystal, against free H2O at 0 K, in meV per cation", "methods_and_checks": ["Single points, in VASP unless another code is named, on r²SCAN+rVV10 structures that the learned potential PET-MAD searched, at 0 K with static nuclei. One-shot HSE06 is HSE06's energy and levels on r²SCAN+rVV10's orbitals, without self-consistency. r²SCAN+rVV10's adsorption energies of water, with no vibrations, against 10 heats measured on oxides' powders: 39% off on average (our mark is 25%), and 10 are too large in size; the changes between them are 59% off (mark 50%), and 26 of 33 go the right way. This missed our marks. r²SCAN+rVV10's adsorption energies of water and ammonia, with no vibrations, against 6 from thermal desorption off single faces of TiO2 and MgO: 24% off on average (our mark is 25%), and 5 are too large in size; the changes between them are 40% off (mark 50%), and 6 of 6 go the right way. This met our marks. r²SCAN+rVV10's surface energies with water, against 7 measured on powders: 62% off on average (our mark is 25%), and 0 are too large in size; the changes between them are 92% off (mark 50%), and 13 of 17 go the right way. This missed our marks. A search with twice the effort, from another seed, found a lower form, by over 0.02 J/m², in 3 of 34 films with an ending or moved ions that keep their phase. The largest gain was 0.09 J/m², or 8% of their mean surface energy. The records give the forms so found, but a film with no such start may have missed as much."], "members": [{"member": "monoclinic (P2₁/c), (-111)", "r²SCAN+rVV10": 221.4, "r²SCAN": 177.0, "PBEsol": 168.5, "LDA": 187.3, "one-shot HSE06": 172.0}, {"member": "monoclinic (P2₁/c), (111)", "r²SCAN+rVV10": 309.8, "r²SCAN": 254.3, "PBEsol": 238.6, "LDA": 270.4, "one-shot HSE06": 240.1}, {"member": "polar orthorhombic (Pca2₁), (111)", "note": "A film that we count as having left this phase is 0.04 J/m² lower in r²SCAN+rVV10. Its faces have over 11 μC/cm² of uncancelled charge.", "r²SCAN+rVV10": 321.6, "r²SCAN": 281.8, "PBEsol": 268.6, "LDA": 282.2, "one-shot HSE06": 276.3}, {"member": "tetragonal (P4₂/nmc), (101)", "r²SCAN+rVV10": 303.9, "r²SCAN": 269.8, "PBEsol": 257.3, "LDA": 262.0, "one-shot HSE06": 272.1}], "agreement": {"margin": 3.0, "all methods": {"on_each_member's_sign": {"agree": 4, "disagree": 0}, "on_each_pair's_order": {"agree": 5, "disagree": 1}}, "r²SCAN against r²SCAN+rVV10": {"on_each_member's_sign": {"agree": 4, "disagree": 0}, "on_each_pair's_order": {"agree": 5, "disagree": 1}, "mean_difference": -43.4, "mean_absolute_difference_as_percent_of_the_mean_size": 15.0, "mean_absolute_difference_in_changes_between_members_as_percent_of_their_mean_size": 22.4}, "PBEsol against r²SCAN+rVV10": {"on_each_member's_sign": {"agree": 4, "disagree": 0}, "on_each_pair's_order": {"agree": 5, "disagree": 1}, "mean_difference": -55.9, "mean_absolute_difference_as_percent_of_the_mean_size": 19.3, "mean_absolute_difference_in_changes_between_members_as_percent_of_their_mean_size": 24.1}, "LDA against r²SCAN+rVV10": {"on_each_member's_sign": {"agree": 4, "disagree": 0}, "on_each_pair's_order": {"agree": 6, "disagree": 0}, "mean_difference": -38.7, "mean_absolute_difference_as_percent_of_the_mean_size": 13.4, "mean_absolute_difference_in_changes_between_members_as_percent_of_their_mean_size": 7.6}, "one-shot HSE06 against r²SCAN+rVV10": {"on_each_member's_sign": {"agree": 4, "disagree": 0}, "on_each_pair's_order": {"agree": 5, "disagree": 1}, "mean_difference": -49.0, "mean_absolute_difference_as_percent_of_the_mean_size": 17.0, "mean_absolute_difference_in_changes_between_members_as_percent_of_their_mean_size": 38.4}}}, {"quantity": "the film's gap, in eV", "methods_and_checks": ["Single points, in VASP unless another code is named, on r²SCAN+rVV10 structures that the learned potential PET-MAD searched, at 0 K with static nuclei. One-shot HSE06 is HSE06's energy and levels on r²SCAN+rVV10's orbitals, without self-consistency. The crystals' ionisation energies in HSE06, one-shot or self-consistent, against 9 from photoemission on oxides and GaN: 7% off on average (our mark is 10%), and 3 are too large in size; the changes between them are 71% off (mark 50%), and 24 of 27 go the right way. This missed our marks. A search with twice the effort, from another seed, found a lower form, by over 0.02 J/m², in 3 of 34 films with an ending or moved ions that keep their phase. The largest gain was 0.09 J/m², or 8% of their mean surface energy. The records give the forms so found, but a film with no such start may have missed as much. With hydrogen on the faces, the levels depend on which of several nearly tied arrangements is lowest. In 33 of our first 94 watered films with several forms, those within 0.1 eV of each other differed by over 0.5 eV in the vacuum's step, and by up to 1.9 eV, or 30% of an ionisation energy. One-shot gaps are wider than self-consistent ones by 10% in TiO2, 32% in CeO2, and within 5% of them in our other compounds that had both."], "members": [{"member": "monoclinic (P2₁/c), (-111)", "r²SCAN+rVV10": 4.22, "one-shot HSE06": 5.39}, {"member": "monoclinic (P2₁/c), (111)", "r²SCAN+rVV10": 4.29, "one-shot HSE06": 5.47}, {"member": "polar orthorhombic (Pca2₁), (111)", "note": "A film that we count as having left this phase is 0.04 J/m² lower in r²SCAN+rVV10. Its faces have over 11 μC/cm² of uncancelled charge.", "r²SCAN+rVV10": 3.33, "one-shot HSE06": 4.55}, {"member": "tetragonal (P4₂/nmc), (101)", "r²SCAN+rVV10": 4.43, "one-shot HSE06": 5.7}], "agreement": {"margin": 0.05, "one-shot HSE06 against r²SCAN+rVV10": {"on_each_member's_sign": {"agree": 4, "disagree": 0}, "on_each_pair's_order": {"agree": 6, "disagree": 0}, "mean_difference": 1.21, "mean_absolute_difference_as_percent_of_the_mean_size": 29.7, "mean_absolute_difference_in_changes_between_members_as_percent_of_their_mean_size": 10.1}}}, {"quantity": "the crystal's ionisation energy through the film's faces, as their mean, in eV", "methods_and_checks": ["Single points, in VASP unless another code is named, on r²SCAN+rVV10 structures that the learned potential PET-MAD searched, at 0 K with static nuclei. One-shot HSE06 is HSE06's energy and levels on r²SCAN+rVV10's orbitals, without self-consistency. The crystals' ionisation energies in HSE06, one-shot or self-consistent, against 9 from photoemission on oxides and GaN: 7% off on average (our mark is 10%), and 3 are too large in size; the changes between them are 71% off (mark 50%), and 24 of 27 go the right way. This missed our marks. A search with twice the effort, from another seed, found a lower form, by over 0.02 J/m², in 3 of 34 films with an ending or moved ions that keep their phase. The largest gain was 0.09 J/m², or 8% of their mean surface energy. The records give the forms so found, but a film with no such start may have missed as much. With hydrogen on the faces, the levels depend on which of several nearly tied arrangements is lowest. In 33 of our first 94 watered films with several forms, those within 0.1 eV of each other differed by over 0.5 eV in the vacuum's step, and by up to 1.9 eV, or 30% of an ionisation energy. One-shot gaps are wider than self-consistent ones by 10% in TiO2, 32% in CeO2, and within 5% of them in our other compounds that had both."], "members": [{"member": "monoclinic (P2₁/c), (-111)", "r²SCAN+rVV10": 6.49, "one-shot HSE06": 7.22}, {"member": "monoclinic (P2₁/c), (111)", "r²SCAN+rVV10": 7.06, "one-shot HSE06": 7.78}, {"member": "polar orthorhombic (Pca2₁), (111)", "note": "A film that we count as having left this phase is 0.04 J/m² lower in r²SCAN+rVV10. Its faces have over 11 μC/cm² of uncancelled charge."}, {"member": "tetragonal (P4₂/nmc), (101)", "r²SCAN+rVV10": 7.21, "one-shot HSE06": 7.92}], "agreement": {"margin": 0.05, "one-shot HSE06 against r²SCAN+rVV10": {"on_each_member's_sign": {"agree": 3, "disagree": 0}, "on_each_pair's_order": {"agree": 3, "disagree": 0}, "mean_difference": 0.72, "mean_absolute_difference_as_percent_of_the_mean_size": 10.4, "mean_absolute_difference_in_changes_between_members_as_percent_of_their_mean_size": 2.8}}}, {"quantity": "the energy of the change from the bare film, against free H2O at 0 K, in eV for each (H2O taken up)", "methods_and_checks": ["Single points, in VASP unless another code is named, on r²SCAN+rVV10 structures that the learned potential PET-MAD searched, at 0 K with static nuclei. One-shot HSE06 is HSE06's energy and levels on r²SCAN+rVV10's orbitals, without self-consistency. r²SCAN+rVV10's adsorption energies of water, with no vibrations, against 10 heats measured on oxides' powders: 39% off on average (our mark is 25%), and 10 are too large in size; the changes between them are 59% off (mark 50%), and 26 of 33 go the right way. This missed our marks. r²SCAN+rVV10's adsorption energies of water and ammonia, with no vibrations, against 6 from thermal desorption off single faces of TiO2 and MgO: 24% off on average (our mark is 25%), and 5 are too large in size; the changes between them are 40% off (mark 50%), and 6 of 6 go the right way. This met our marks. r²SCAN+rVV10's surface energies with water, against 7 measured on powders: 62% off on average (our mark is 25%), and 0 are too large in size; the changes between them are 92% off (mark 50%), and 13 of 17 go the right way. This missed our marks. A search with twice the effort, from another seed, found a lower form, by over 0.02 J/m², in 3 of 34 films with an ending or moved ions that keep their phase. The largest gain was 0.09 J/m², or 8% of their mean surface energy. The records give the forms so found, but a film with no such start may have missed as much."], "members": [{"member": "monoclinic (P2₁/c), (-111)", "r²SCAN+rVV10": -1.56, "r²SCAN": -1.388, "PBEsol": -1.312, "LDA": -1.71, "one-shot HSE06": -1.17}, {"member": "monoclinic (P2₁/c), (111)", "r²SCAN+rVV10": -1.726, "r²SCAN": -1.591, "PBEsol": -1.57, "LDA": -1.981, "one-shot HSE06": -1.43}, {"member": "polar orthorhombic (Pca2₁), (111)", "note": "A film that we count as having left this phase is 0.04 J/m² lower in r²SCAN+rVV10. Its faces have over 11 μC/cm² of uncancelled charge.", "r²SCAN+rVV10": -1.669, "r²SCAN": -1.533, "PBEsol": -1.525, "LDA": -1.96, "one-shot HSE06": -1.417}, {"member": "tetragonal (P4₂/nmc), (101)", "r²SCAN+rVV10": -1.716, "r²SCAN": -1.616, "PBEsol": -1.594, "LDA": -1.932, "one-shot HSE06": -1.537}], "agreement": {"margin": 0.03, "all methods": {"on_each_member's_sign": {"agree": 4, "disagree": 0}, "on_each_pair's_order": {"agree": 3, "disagree": 1, "too_close_to_tell": 2}}, "r²SCAN against r²SCAN+rVV10": {"on_each_member's_sign": {"agree": 4, "disagree": 0}, "on_each_pair's_order": {"agree": 5, "disagree": 0, "too_close_to_tell": 1}, "mean_difference": 0.136, "mean_absolute_difference_as_percent_of_the_mean_size": 8.1, "mean_absolute_difference_in_changes_between_members_as_percent_of_their_mean_size": 39.8}, "PBEsol against r²SCAN+rVV10": {"on_each_member's_sign": {"agree": 4, "disagree": 0}, "on_each_pair's_order": {"agree": 5, "disagree": 0, "too_close_to_tell": 1}, "mean_difference": 0.167, "mean_absolute_difference_as_percent_of_the_mean_size": 10.0, "mean_absolute_difference_in_changes_between_members_as_percent_of_their_mean_size": 71.6}, "LDA against r²SCAN+rVV10": {"on_each_member's_sign": {"agree": 4, "disagree": 0}, "on_each_pair's_order": {"agree": 3, "disagree": 0, "too_close_to_tell": 3}, "mean_difference": -0.228, "mean_absolute_difference_as_percent_of_the_mean_size": 13.7, "mean_absolute_difference_in_changes_between_members_as_percent_of_their_mean_size": 84.8}, "one-shot HSE06 against r²SCAN+rVV10": {"on_each_member's_sign": {"agree": 4, "disagree": 0}, "on_each_pair's_order": {"agree": 4, "disagree": 0, "too_close_to_tell": 2}, "mean_difference": 0.279, "mean_absolute_difference_as_percent_of_the_mean_size": 16.7, "mean_absolute_difference_in_changes_between_members_as_percent_of_their_mean_size": 124.2}}}, {"quantity": "the mean surface stress, in N/m", "methods_and_checks": ["Single points, in VASP unless another code is named, on r²SCAN+rVV10 structures that the learned potential PET-MAD searched, at 0 K with static nuclei. One-shot HSE06 is HSE06's energy and levels on r²SCAN+rVV10's orbitals, without self-consistency. It hasn't been checked against measurements. A search with twice the effort, from another seed, found a lower form, by over 0.02 J/m², in 3 of 34 films with an ending or moved ions that keep their phase. The largest gain was 0.09 J/m², or 8% of their mean surface energy. The records give the forms so found, but a film with no such start may have missed as much."], "members": [{"member": "monoclinic (P2₁/c), (-111)", "r²SCAN+rVV10": 2.79}, {"member": "monoclinic (P2₁/c), (111)", "r²SCAN+rVV10": 2.66}, {"member": "polar orthorhombic (Pca2₁), (111)", "note": "A film that we count as having left this phase is 0.04 J/m² lower in r²SCAN+rVV10. Its faces have over 11 μC/cm² of uncancelled charge."}, {"member": "tetragonal (P4₂/nmc), (101)", "r²SCAN+rVV10": 2.7}]}]}